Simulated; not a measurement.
{"formula": "MgAl2O4", "space_group": "Fd-3m", "property": "the optical frequencies, with the atoms that move in each", "method": {"name": "lattice dynamics at Γ, starting from the crystal as relaxed in RPBE", "program": "our DFT code", "run_in": "RPBE", "as_run": ["Our DFT code calculated the vibrations at Γ by perturbation theory in RPBE, for the relaxed crystal."], "in_general": "The harmonic frequencies at the zone centre of the primitive cell are calculated in the ground state's own method and magnetic order, for a metal or an insulator. They leave out the longitudinal shift, anharmonicity and the rest of the zone, so they can't show that a crystal is stable. Against 15 or more crystals' measurements, r²SCAN's and HSE06's highest frequency was typically 2 or 3% off, more if soft. Our DFT code gives the force constants, or VASP the forces on displaced atoms, from which our own scripts take them. The scripts impose the crystal's symmetry and the acoustic sum rule, and find the modes."}, "notes": ["Our DFT code calculated the vibrations at Γ by perturbation theory in RPBE, for the relaxed crystal."], "values": {"lowest_optical_vibration_at_Γ_in_cm⁻¹": 252, "highest_vibration_at_Γ_without_the_longitudinal_shift_in_cm⁻¹": 720}, "structure": {"origin_choice": 2, "cell": {"a": 8.235}, "sites": [["Mg", "8a", 0.125, 0.125, 0.125], ["Al", "16d", 0.5, 0.5, 0.5], ["O", "32e", 0.2636, 0.2636, 0.2636]], "relaxed_in": "RPBE", "starting_structure": "a measured one from the Crystallography Open Database"}, "notes_on_the_results": {"notes": ["Optical vibrations at Γ in cm⁻¹, each with the element that has the largest share of its kinetic energy: 252 (×3, 84% Al), 290 (×3, 51% Mg), 296 (×3, 71% Mg), 313 (×3, 100% O), 359 (×2, 100% Al), 375 (×2, 100% O), 416 (×3, 84% O), 430 (×3, 50% Al), 518 (×3, 75% O), 547 (×3, 39% Al), 564 (×2, 100% O), 617 (98% Al), 624 (×3, 95% O), 629 (×3, 55% O), 707 (98% O), 720 (100% O). In a polar crystal these are the transverse frequencies.", "Each element's frequency in cm⁻¹, if one of its atoms moved in every primitive cell, all in step, with the other atoms held, as a root mean square over sites and directions: Mg 373, Al 419 and O 490. The root mean square of all the frequencies at Γ, with the three acoustic ones as zero, is 455 cm⁻¹."]}, "run_times": {"this_calculation": ["Our DFT code, RPBE DFPT Γ-point phonons with their ground state (14 atoms, 4×4×4 k-mesh): 17 s on 4 vCPUs (Intel Xeon)."]}}